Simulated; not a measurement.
{"formula": "BaTiO3", "space_group": "Pm-3m", "property": "barrier to an ion's migration", "of": {"ion": "O", "charge": -2, "mechanism": "vacancy", "path": "the easiest"}, "method": {"name": "r²SCAN in a supercell, on paths from nudged elastic bands in the learned potential PET-MAD", "program": "The DFT code, with UPET 0.3.1 and ASE 3.30 for the paths", "known_error": "For doubly charged ions in crystals without moments we have compared only four barriers with measurements, which plain r²SCAN missed by 0.1 to 0.3 eV, three of them too low."}, "notes": ["The barrier is the least energy, above the lowest form of one isolated vacancy, at which the hops that were found join into an endless path. The energy to make the vacancy, its binding to other defects, and zero-point motion are left out.", "The supercell has 80 atoms and repeats every 11.3 Å, with the crystal's lattice held. The vacancy is made by removing O²⁻, against a uniform background charge, so no polaron goes with it.", "The potential's own values come from structures that the learned potential PET-MAD relaxed and DFT didn't. The potential was trained on r²SCAN, and has no notion of charge.", "Fixed settings of the search for hops, unless a run says otherwise: BFGS relaxes the defect's forms to 0.015 eV/Å or for 150 steps, whichever comes first. A band starts with 5 to 9 images between its ends, and has springs of 1 eV/Å² and the improved tangent. FIRE moves it to 0.3 eV/Å or for 25 steps, and then, with its top image climbing and looser limits for the others, to 0.04 eV/Å or for 80 steps. A band that passes a resting place is split there. A top image that hasn't settled is then moved on its own, by BFGS. A hop is given up if its ends relax to other places, if over 0.12 eV/Å is left on its top image, or if an atom jumps over 2.2 Å between images. In a larger cell BFGS relaxes each form and saddle to 0.01 eV/Å or for 110 steps, with a saddle kept from moving along its band. Any band still running 120 minutes into the search is stopped, and so is any relaxation at 180 minutes.", "Fixed settings of DFT's correction of a hop: it takes up to 10 quasi-Newton steps, which start from the potential's force constants and move no atom over 0.2 Å. They end once the next is predicted to change the energy by under 0.02 eV, or 0.06 after the last that is allowed, and that change is added. A saddle whose first forces reach 0.15 eV/Å (rms) is also tested by a step off it.", "The remaining notes are on the crystal's structure and ground state.", "A measured crystal that otherwise matches it is reported with a distortion to a lower symmetry, which the calculated one lacks.", "The crystal lies 9 meV per atom above another structure of this formula, a measured one (COD 9016624) in space group R3m.", "A real form can lie above another if it is made at high pressure or temperature. DFT can also misrank two forms, as r²SCAN puts rutile above anatase, and hcp Co above bcc.", "The gap in r²SCAN is typically 20 to 30% too narrow, by our tests."], "caution": "Some of these results are doubtful; see the notes after them.", "structure": {"cell": {"a": 3.994}, "sites": [["Ba", "1a", 0, 0, 0], ["Ti", "1b", 0.5, 0.5, 0.5], ["O", "3c", 0, 0.5, 0.5]], "relaxed_in": "r²SCAN", "starting_structure": "a calculated one from the Materials Project"}, "values": {"barrier_eV": 0.65, "path_crosses_the_crystal": "in all three directions", "hops_calculated_in_DFT": [{"between": "two O sites", "length_Å": 2.82, "direction": "along ⟨110⟩", "saddle_above_the_lowest_form_eV": 0.65}], "neighbours_of_the_moving_ion": {"at_the_limiting_saddle": "1 Ti at 1.75 Å and 2 Ba at 2.48 to 2.52 Å", "nearest_other_atom_there": "O at 2.63 Å", "nearest_Ti_there_had_they_not_moved": "1.46 Å", "nearest_Ti_when_it_is_on_its_lattice_site": "2 at 2.00 Å"}, "by_the_learned_potential_alone": {"barrier_without_size_correction_eV": 0.88, "energies_along_the_limiting_hop_without_size_correction_eV": [0.0, 0.27, 0.71, 0.88, 0.64, 0.2, 0.01], "limiting_hop_bows_by_Å": 0.0}}, "measured": ["The measured activation energy for migration of its O atoms is 0.7 eV, by way of vacancies, from 466 to 1,273 K, from measured and published diffusion coefficients (assessed by Kessel et al., Physical Chemistry Chemical Physics, 2015).", "An activation energy can include the energy of making or freeing the defect that moves, and is a mean over the paths that are taken."], "ground_state": {"method": "r²SCAN", "program": "dft", "energy_above_hull_meV_per_atom": 9, "magnetic_order": "none"}, "notes_on_the_results": {"notes": ["In PET-MAD the perfect supercell is slightly unstable: relaxed from small random shifts, its atoms end up to 0.12 Å from their sites, and its energy falls by 6.8 meV per atom, or 0.55 eV in all. The hops are those of the distorted supercell, with one of each kind standing for the rest.", "The barrier isn't corrected for the strain between the defect and its periodic copies, which is often worth 0.1 eV. The potential's correction, from a cell of 320 atoms (16.0 Å), wasn't applied, since the potential is too far from r²SCAN here. By a sum over point charges, the charge's interaction with its copies makes the barrier too high by about 0.5 eV divided by the static permittivity, which wasn't calculated.", "On the potential's vacancy and saddle, r²SCAN found forces of 0.11 eV/Å (rms). Relaxing them in r²SCAN moved atoms by up to 0.12 Å. That took 1 step for the vacancy and 4 steps for the saddle.", "In the supercell the potential has 0.88 eV for the saddle that limits its own easiest path, and on the same structures, with no atom moved, a second potential, PET-OMat, has 0.77 eV.", "The search follows a limited number of forms and hops, and can miss a lower path. Of 3 candidate hops, 1 was followed to a saddle."]}, "run_times": {"this_property": ["The learned potential PET-MAD, relaxations and nudged elastic bands for a vacancy's hops (79 atoms, at least 1 path, minima and saddles relaxed again with 319 atoms): 2.0 min on 16 vCPUs (Intel Xeon).", "The learned potential PET-MAD, finite-difference Hessian to precondition DFT's steps, 2 runs (79 atoms): 90 to 94 s each on 4 vCPUs (AMD EPYC).", "r²SCAN single point, 7 runs (79 atoms, 1 k-point, charged cell): 52 to 99 s each on 4 vCPUs, summing to 8.1 min.", "Together these used 78 vCPU-minutes."]}}